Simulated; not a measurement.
{"formula": "HfZr2Ni3PdAs4", "space_group": "Pm", "property": "relaxed structure and formation energy", "method": {"name": "r²SCAN", "program": "dft", "known_error": "On compounds other than oxides and halides in our tests, it missed measured formation enthalpies by 0.06 eV per atom and volumes by 1.6% on average. Its competing phases and elements may have used any of our builds. Put on one zero, their energies agreed within 0.13 meV per atom in nine of ten, but about one magnetic run in fifty ended in another state."}, "notes": ["A learned potential took the relaxation's first steps, and DFT finished it. No distortion of lower symmetry was looked for, except any that an order of spins or orbitals brings, so the crystal may be unstable against one.", "The values with spin–orbit coupling rest on a further run, with no atom moved. All the others leave it out.", "The hull is built from a list of measured and predicted phases of these elements, in the same method. Most of those were relaxed by a learned potential and then loosely by DFT, which in a few left the potential's cell as it was.", "In our tests the cohesive energies of 22 transition metals missed by 0.4 eV per atom on average, and a compound carries its elements' errors in proportion.", "The states at the Fermi level are averaged over about 0.1 eV.", "A label such as Zr1 counts that element's sites, in the structure's order.", "The formation energy is relative to hcp Hf, ω-Zr (lower in r²SCAN than its usual form), ferromagnetic fcc Ni, fcc Pd (ferromagnetic in r²SCAN, unlike the real metal; the moments lower that metal by about 10 meV per Pd atom) and black As (not its usual form).", "Our list of phases has no other structure of this formula, so none was compared."], "structure": {"cell": {"a": 6.493, "b": 3.846, "c": 7.269, "beta": 91.23}, "sites": [["Hf", "1a", 0, 0, 0], ["Zr", "1a", 0.4911, 0, 0.8564], ["Zr", "1b", 0.9419, 0.5, 0.3797], ["Ni", "1a", 0.0818, 0, 0.6333], ["Ni", "1a", 0.6177, 0, 0.2394], ["Ni", "1b", 0.8328, 0.5, 0.7472], ["Pd", "1b", 0.3198, 0.5, 0.1289], ["As", "1a", 0.2367, 0, 0.3338], ["As", "1a", 0.7075, 0, 0.5582], ["As", "1b", 0.2063, 0.5, 0.781], ["As", "1b", 0.7118, 0.5, 0.0594]], "relaxed_in": "r²SCAN", "before_relaxation": {"source": "a calculated one from the Open Quantum Materials Database", "space_group": "Pm", "cell": {"a": 6.513, "b": 3.864, "c": 7.357, "beta": 90.89}, "sites": [["Hf", "1a", 0, 0, 0], ["Zr", "1a", 0.492, 0, 0.8608], ["Zr", "1b", 0.938, 0.5, 0.3794], ["Ni", "1a", 0.081, 0, 0.6331], ["Ni", "1a", 0.614, 0, 0.2428], ["Ni", "1b", 0.8325, 0.5, 0.7484], ["Pd", "1b", 0.3178, 0.5, 0.1299], ["As", "1a", 0.235, 0, 0.334], ["As", "1a", 0.7033, 0, 0.5596], ["As", "1b", 0.2079, 0.5, 0.7803], ["As", "1b", 0.7114, 0.5, 0.0602]]}}, "values": {"formation_energy_eV_per_atom": -0.845, "energy_above_hull_meV_per_atom": 38, "cohesive_energy_eV_per_atom": 5.14, "band_gap_eV": 0.0, "states_at_fermi_level_per_eV_per_atom": 0.15, "unenhanced_sommerfeld_coefficient_mJ_per_K2_per_mol_of_atoms": 0.35, "density_g_per_cm3": 8.63, "volume_Å3_per_atom": 16.5, "magnetic_order": "none", "formation_energy_with_spin_orbit_eV_per_atom": -0.844, "band_gap_with_spin_orbit_eV": 0.0, "states_at_fermi_level_with_spin_orbit_per_eV_per_atom": 0.15, "dimensions_of_bonding": 3, "is_polar": true, "nearest_neighbours_Å": {"Ni–As": 2.34, "Pd–As": 2.5, "Zr–As": 2.61, "Hf–As": 2.72}, "neighbours": {"Hf": "5 As (2 at 2.72, 1 at 2.84 and 2 at 2.85 Å), 4 Ni (1 at 2.73, 2 at 2.86 and 1 at 3.06 Å), 2 Pd at 2.97 Å and 4 Zr (1 at 3.38, 2 at 3.39 and 1 at 3.44 Å) [1 more As at 3.70 Å]", "Zr1": "5 As (1 at 2.61, 2 at 2.72 and 2 at 2.80 Å), 4 Ni (1 at 2.89, 2 at 3.05 and 1 at 3.08 Å), 2 Pd at 2.99 Å and 2 Hf at 3.38 and 3.44 Å", "Zr2": "5 As (3 at 2.74 and 2 at 2.79 Å), 5 Ni (1 at 2.78, 2 at 2.80 and 2 at 3.01 Å), 1 Pd at 3.09 Å and 2 Hf at 3.39 Å [1 more As at 3.35 Å]", "Ni1": "4 As (2 at 2.34, 1 at 2.42 and 1 at 2.48 Å), 2 Ni at 2.66 Å, 1 Hf at 2.73 Å and 3 Zr (2 at 2.80 and 1 at 3.08 Å) [NiAs₄ tetrahedron, angles 103 to 115°]", "Ni2": "4 As (1 at 2.38, 2 at 2.41 and 1 at 2.58 Å), 2 Pd at 2.83 Å, 3 Zr (1 at 2.89 and 2 at 3.01 Å) and 1 Hf at 3.06 Å [NiAs₄ tetrahedron, angles 88 to 118°]", "Ni3": "4 As (1 at 2.42, 1 at 2.43 and 2 at 2.49 Å), 2 Ni at 2.66 Å, 3 Zr (1 at 2.78 and 2 at 3.05 Å) and 2 Hf at 2.86 Å [NiAs₄ tetrahedron, angles 101 to 114°]", "Pd": "4 As (2 at 2.50, 1 at 2.61 and 1 at 2.62 Å), 2 Ni at 2.83 Å, 2 Hf at 2.97 Å and 3 Zr (2 at 2.99 and 1 at 3.09 Å)", "As1": "2 Ni at 2.42 and 2.58 Å, 2 Pd at 2.50 Å, 2 Zr at 2.74 Å and 1 Hf at 2.84 Å", "As2": "4 Ni (1 at 2.38, 1 at 2.48 and 2 at 2.49 Å) and 3 Zr (1 at 2.61 and 2 at 2.79 Å)", "As3": "3 Ni (2 at 2.34 and 1 at 2.43 Å), 1 Pd at 2.62 Å, 2 Zr at 2.72 Å and 2 Hf at 2.85 Å", "As4": "3 Ni (2 at 2.41 and 1 at 2.42 Å), 1 Pd at 2.61 Å, 2 Hf at 2.72 Å and 3 Zr (1 at 2.74 and 2 at 2.80 Å)"}, "shortest_distances_of_other_pairs_Å": {"Hf–Hf": 3.85, "Zr–Zr": 3.85, "Pd–Pd": 3.85}, "lowest_mixture_of_other_formulas": [{"formula": "Zr2Ni3As3", "space_group": "Pnma", "share_of_atoms": 0.623, "formation_energy_eV_per_atom": -0.861, "structure_is_from": "OQMD"}, {"formula": "Hf3Pd4As4", "space_group": "Pm", "share_of_atoms": 0.143, "formation_energy_eV_per_atom": -0.847, "structure_is_from": "OQMD"}, {"formula": "Hf3Ni3As4", "space_group": "I-43d", "share_of_atoms": 0.13, "formation_energy_eV_per_atom": -0.851, "structure_is_from": "Alexandria"}, {"formula": "ZrAs", "space_group": "P6_3/mmc", "share_of_atoms": 0.052, "formation_energy_eV_per_atom": -1.332, "structure_is_from": "the Materials Project"}, {"formula": "HfPd3", "space_group": "P6_3/mmc", "share_of_atoms": 0.052, "formation_energy_eV_per_atom": -0.881, "structure_is_from": "the Materials Project"}], "energy_above_that_mixture_meV_per_atom": 38}, "notes_on_the_results": {"notes": ["Through its 5 As, Hf shares edges with 2 Hf, 4 Zr, 4 Ni and 2 Pd, and corners with 4 Zr, 6 Ni and 2 Pd. Through its 5 As, Zr1 shares edges with 2 Hf, 2 Zr, 4 Ni and 2 Pd, and corners with 4 Hf, 4 Zr (Zr–As–Zr 134 to 135°) and 8 Ni. Through its 5 As, Zr2 shares edges with 2 Hf, 2 Zr, 5 Ni and 1 Pd, and corners with 4 Zr (Zr–As–Zr 134 to 135°), 5 Ni and 3 Pd. Through its 4 As, Ni1 shares edges with 1 Hf, 3 Zr and 2 Ni, and corners with 3 Hf, 3 Zr, 4 Ni (Ni–As–Ni 111 to 131°) and 4 Pd. Through its 4 As, Ni2 shares edges with 1 Hf, 3 Zr and 2 Pd, and corners with 3 Hf, 5 Zr and 8 Ni (Ni–As–Ni 106 to 131°). Through its 4 As, Ni3 shares edges with 2 Hf, 3 Zr and 2 Ni, and corners with 5 Zr, 6 Ni (Ni–As–Ni 101 to 127°) and 2 Pd. Through its 4 As, Pd shares edges with 2 Hf, 3 Zr and 2 Ni, and corners with 2 Hf, 3 Zr, 6 Ni and 2 Pd (Pd–As–Pd 101°).", "No lower state came from starting with parallel spins.", "It has no gap, as the valence and conduction bands overlap, by at least 0.31 eV.", "With spin–orbit coupling it has no gap, as the valence and conduction bands overlap by at least 0.29 eV. Without it there is none, as they overlap by at least 0.31 eV. The two overlaps come from different k-points, so a change in them needn't all be the coupling's."]}, "run_times": {"relaxation_and_ground_state": ["The learned potential PET-OMat, first guess at the structure, which DFT may not use (11 atoms): 10 s on 4 vCPUs (AMD EPYC).", "r²SCAN single point, 2 runs (11 atoms): 26 s (192 k-points, light settings) and 30 s (48 k-points, spin-polarised) on 4 vCPUs (AMD EPYC).", "r²SCAN single point, 3 runs (11 atoms): from 15 s (192 k-points, spin-polarised, light settings) to 25 s (480 k-points) on 16 vCPUs (AMD EPYC), summing to 56 s.", "r²SCAN relaxation (11 atoms, 210 k-points, 5 steps): 20 s on 16 vCPUs (AMD EPYC).", "r²SCAN single point with band energies, 2 runs (11 atoms, 240 k-points): 46 s (bands at 336 k-points) and 76 s (bands at 1,118 k-points) on 16 vCPUs (AMD EPYC).", "r²SCAN single point with band energies, 2 runs (11 atoms, 240 k-points): 38 s (bands at 11 k-points) and 55 s (bands at 19 k-points) on 4 vCPUs (AMD EPYC).", "r²SCAN single point with density of states (11 atoms, 96 k-points, 768-point k-mesh for the density of states): 20 s on 16 vCPUs (AMD EPYC).", "r²SCAN+SOC single point with density of states (11 atoms, 96 k-points, 768-point k-mesh for the density of states): 78 s on 16 vCPUs (AMD EPYC).", "r²SCAN+SOC single point with band energies (11 atoms, 96 k-points, bands at 15 k-points): 31 s on 16 vCPUs (AMD EPYC).", "Together these used 98 vCPU-minutes."]}}